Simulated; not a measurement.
{"formula": "Gd2RuO6", "space_group": "C2/c", "property": "relaxed structure and formation energy", "method": {"name": "r²SCAN", "program": "dft", "known_error": "On oxides and halides in our tests, it missed measured formation enthalpies by 0.07 eV per atom and volumes by 1% on average. Its competing phases and elements may have used any of our builds. Put on one zero, their energies agreed within 0.13 meV per atom in nine of ten, but about one magnetic run in fifty ended in another state."}, "notes": ["A learned potential took the relaxation's first steps, and DFT finished it. No distortion of lower symmetry was looked for, except any that an order of spins or orbitals brings, so the crystal may be unstable against one.", "The hull is built from a list of measured and predicted phases of these elements, in the same method. Most of those were relaxed by a learned potential and then loosely by DFT, which in a few left the potential's cell as it was.", "In our tests the cohesive energies of 22 transition metals missed by 0.4 eV per atom on average, and a compound carries its elements' errors in proportion.", "A label such as Gd1 counts that element's sites, in the structure's order.", "The formation energy is relative to ferromagnetic hcp Gd, hcp Ru and O₂ molecules.", "Our list of phases has no other structure of this formula, so none was compared.", "Its gap is called direct or indirect in the zone of the magnetic cell, which is twice as large as the crystal's primitive cell and folds its bands.", "The calculation leaves out spin–orbit coupling, which is strong on Ru, and can change or remove the moments, and with them the order and any gap.", "r²SCAN can choose the wrong magnetic order, or give one to a crystal that really has none."], "caution": "Some of these results are doubtful; see the notes after them.", "structure": {"cell": {"a": 16.333, "b": 11.218, "c": 5.443, "beta": 108.43}, "sites": [["Gd", "4e", 0, 0.1074, 0.25], ["Gd", "4e", 0, 0.6333, 0.25], ["Gd", "8f", 0.176, 0.1099, 0.8749], ["Ru", "8f", 0.1506, 0.3523, 0.45], ["O", "8f", 0.0738, 0.2362, 0.5872], ["O", "8f", 0.0782, 0.4646, 0.4865], ["O", "8f", 0.0929, 0.0184, 0.0716], ["O", "8f", 0.1066, 0.2797, 0.1425], ["O", "8f", 0.2298, 0.2964, 0.7378], ["O", "8f", 0.2313, 0.4476, 0.3702]], "relaxed_in": "r²SCAN", "before_relaxation": {"source": "a guess, made by putting other elements into another crystal's structure, and relaxing or resizing it with learned potentials", "space_group": "C2/c", "cell": {"a": 16.358, "b": 11.232, "c": 5.443, "beta": 108.39}, "sites": [["Gd", "4e", 0, 0.108, 0.25], ["Gd", "4e", 0, 0.6321, 0.25], ["Gd", "8f", 0.1755, 0.1094, 0.8726], ["Ru", "8f", 0.1509, 0.3522, 0.4551], ["O", "8f", 0.0727, 0.2348, 0.5903], ["O", "8f", 0.0781, 0.4653, 0.4882], ["O", "8f", 0.0926, 0.0185, 0.0698], ["O", "8f", 0.1071, 0.2788, 0.1494], ["O", "8f", 0.2283, 0.2971, 0.7462], ["O", "8f", 0.2326, 0.4466, 0.3773]]}}, "values": {"formation_energy_eV_per_atom": -2.549, "energy_above_hull_meV_per_atom": 15, "cohesive_energy_eV_per_atom": 6.04, "band_gap_eV": 0.98, "gap_is_direct": false, "least_direct_gap_eV": 1.0, "density_g_per_cm3": 7.18, "volume_Å3_per_atom": 13.14, "magnetic_order": "antiferromagnetic", "kind_of_order_is_decided_in_this_method": false, "net_moment_μB_per_formula_unit": 0.0, "dimensions_of_bonding": 3, "is_polar": false, "nearest_neighbours_Å": {"Ru–O": 1.78, "Gd–O": 2.23}, "neighbours": {"Gd1": "8 O (6 at 2.27 to 2.38 and 2 at 2.78 Å) [distorted GdO₈ cube]", "Gd2": "8 O at 2.25 to 2.49 Å", "Gd3": "8 O (7 at 2.23 to 2.49 and 1 at 2.84 Å)", "Ru": "5 O (4 at 1.78 to 1.85 and 1 at 2.10 Å) [RuO₅ trigonal bipyramid]", "O1": "1 Ru at 2.10 Å and 3 Gd (1 at 2.25, 1 at 2.35 and 1 at 2.36 Å)", "O2, O5 and O6": "1 Ru at 1.78 to 1.85 Å and 2 Gd at 2.40 to 2.49 Å", "O3": "4 Gd at 2.23 to 2.38 Å", "O4": "1 Ru at 1.80 Å and 3 Gd (1 at 2.49, 1 at 2.78 and 1 at 2.84 Å)"}, "shortest_distances_of_other_pairs_Å": {"Gd–Ru": 3.36, "Gd–Gd": 3.63, "Ru–Ru": 3.87}, "lowest_mixture_of_other_formulas": [{"formula": "Gd3RuO7", "space_group": "Pna2_1", "share_of_atoms": 0.611, "formation_energy_eV_per_atom": -2.967, "structure_is_from": "the Materials Project"}, {"formula": "GdRuO4", "space_group": "P2_1/c", "share_of_atoms": 0.333, "formation_energy_eV_per_atom": -2.249, "structure_is_by_analogy": true}, {"formula": "O2", "space_group": "C2/m", "share_of_atoms": 0.056, "formation_energy_eV_per_atom": -0.028, "structure_is_from": "the Materials Project"}], "energy_above_that_mixture_meV_per_atom": 15}, "notes_on_the_results": {"notes": ["Through its 8 O, Gd1 shares edges with 10 Gd and 2 Ru. Through its 8 O, Gd2 shares edges with 6 Gd and 2 Ru, and corners with 4 Ru. Through its 8 O, Gd3 shares edges with 7 Gd and 1 Ru, and corners with 4 Ru. Through its 5 O, Ru shares edges with 3 Gd, and corners with 6 Gd.", "The relaxed crystal is itself among the listed phases, one built by analogy with a form of Gd₂MoO₆.", "The magnetic order is undecided, since the lowest states are too close to rank with confidence.", "Without a U, the gap in r²SCAN of a compound with moments on an open d shell can be several times too narrow."]}, "run_times": {"relaxation_and_ground_state": ["The learned potential PET-OMat, first guess at the structure, which DFT may not use (36 atoms): 9 s on 4 vCPUs (AMD EPYC).", "r²SCAN single point, 77 runs (spin-polarised): from 16 s (36 atoms, 45 k-points, light settings) to 2.3 min (72 atoms, 48 k-points) on 16 vCPUs (AMD EPYC), summing to 48 min.", "r²SCAN relaxation (36 atoms, 45 k-points, spin-polarised, 8 steps): 59 s on 16 vCPUs (AMD EPYC).", "r²SCAN single point with band energies, 2 runs (72 atoms, 48 k-points, spin-polarised): 3.4 min (bands at 61 k-points) and 4.1 min (bands at 105 k-points) on 16 vCPUs (AMD EPYC).", "Together these used 15 vCPU-hours."]}}